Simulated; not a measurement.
{"formula": "YAuZn3", "space_group": "Cmcm", "property": "Bader charges", "method": {"name": "r²SCAN, with Bader's analysis of the density", "program": "our DFT code", "known_error": "In our tests on over 100 crystals, our DFT code's and VASP's mean charges of an element differed by 0.01 e in the median, and by about 0.3 e at most, in perchlorates, where our DFT code's match a calculation with all the electrons."}, "notes": ["Sites are numbered by element in the order of the structure's list, and are given only where an element's atoms differ by 0.05 e or more.", "A Bader charge is not an oxidation state: in a salt it's usually smaller, and in an alloy it also counts how the atoms share the space.", "Our own script averages the atoms' charges, and gives any maximum of the density on a bond between two like atoms of a non-metal or metalloid to those atoms.", "Electrons between the atoms, as in an electride, count as an atom's unless the density has a maximum there.", "The values leave out spin–orbit coupling."], "values": {"mean_charges_e": {"Y": 1.79, "Au": -1.47, "Zn": -0.11}, "charges_of_unlike_sites_e": {"Zn1": -0.38, "Zn2": 0.03}, "mean_basin_volumes_Å3": {"Y": 16.2, "Au": 26.6, "Zn": 16.6}}, "structure": {"cell": {"a": 5.677, "b": 11.495, "c": 5.687}, "sites": [["Y", "4c", 0, 0.2505, 0.25], ["Au", "4c", 0, 0.8521, 0.25], ["Zn", "4c", 0, 0.632, 0.25], ["Zn", "8e", 0.2498, 0, 0]], "relaxed_in": "r²SCAN", "starting_structure": "a calculated one from the Alexandria database"}, "ground_state": {"method": "r²SCAN", "program": "our DFT code", "energy_above_hull_meV_per_atom": 32, "magnetic_order": "none"}, "run_times": {"this_property": ["Our DFT code, r²SCAN single point with Bader charges (10 atoms, 560 k-points): 39 s on 4 vCPUs (AMD EPYC)."]}}